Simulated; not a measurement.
{"formula": "Ga2AlSb3", "space_group": "I-4m2", "property": "point defect", "of": {"defect": "Ga on Al's site"}, "method": {"name": "DD-RSH-CAM supercell at one k-point, with the atoms held where r²SCAN+rVV10 left them after a search in PBEsol, and corrected for its size", "program": "VASP 6.6.1, with our DFT code for the band gap and the permittivities, and pydefect 0.10.1 for the correction", "known_error": "This sort of defect wasn't checked systematically, but donors' levels deeper than 0.1 eV were 0.4 eV from measured ones on average, and anion vacancies' 0.2 eV."}, "notes": ["Charges from +2 to −2 were calculated, in a supercell of 54 atoms whose images lie 13.0 Å apart. There, at one mean-value k-point, away from Γ, VASP relaxed 16 defect structures with PBEsol, and then, with r²SCAN+rVV10, the best at each charge that the defect held. A relaxation stops, often at its first step in the second functional, once it is predicted to gain under 4 meV more in the first or 8 meV in the second, and that gain is counted. One that runs out of steps may have up to 50 meV left. The size correction (after Kumagai and Oba) uses a static permittivity of 14.3 to 14.4 by axis.", "An electron that might trap itself beside it wasn't sought. Only the nearest neighbours are listed, so longer bonds may be left out.", "The remaining notes are on the crystal's structure and ground state.", "Without spin–orbit coupling, a narrow gap in r²SCAN+rVV10 of a compound of Sb, Te, Hg or Tl can be too wide as well as too narrow.", "With spin–orbit coupling a gap in r²SCAN+rVV10 is usually too narrow, so it needn't be nearer the real one than the gap without."], "structure": {"cell": {"a": 4.329, "c": 18.37}, "sites": [["Ga", "4e", 0, 0, 0.3328], ["Al", "2a", 0, 0, 0], ["Sb", "2c", 0, 0.5, 0.25], ["Sb", "4f", 0, 0.5, 0.584]], "relaxed_in": "r²SCAN+rVV10", "starting_structure": "a guess, made by putting other elements into another crystal's structure, and relaxing or resizing it with learned potentials"}, "values": {"host_band_gap_eV": 1.28, "stable_charges": [0], "transition_levels": []}, "ground_state": {"method": "r²SCAN+rVV10", "program": "our DFT code", "energy_above_hull_meV_per_atom": 3, "magnetic_order": "none"}, "notes_on_the_results": {"notes": ["VASP then ran DD-RSH-CAM on one of the defect's structures and on the perfect cell, with the atoms held. Those are the states that were stable in r²SCAN or might become so, and the hybrid hasn't tested any other charge. The valence-band top is the perfect cell's highest level, moved by r²SCAN's step from its k-point to the true top, and the gap of 1.3 eV is DD-RSH-CAM's by our DFT code. These values leave out spin–orbit coupling, which narrows the ground state's gap by 0.21 eV. DD-RSH-CAM's share of exact exchange falls from 100% at short range to 8% at long range, which is the inverse of the crystal's electronic permittivity, and is half way between at 0.4 Å.", "The defect is neutral at every Fermi level, with no level found in the gap. No positive state was found to be stable in the gap. No negative state was found to be stable in the gap.", "Counting from the valence-band top, the study from r²SCAN+rVV10's energies, in HSE06's gap of 1.2 eV, has no level in the gap.", "At a charge of 0, it has 4 Sb at 2.65 Å, where Al had 4 Sb at 2.66 Å."]}, "run_times": {"this_property": ["Our DFT code, r²SCAN DFPT permittivity and Born charges with their ground state (6 atoms, 147 k-points, 1,176-point k-mesh for the density and further k-points of its own for the field's response): 60 s on 16 vCPUs (AMD EPYC).", "Our DFT code, RPA@r²SCAN dielectric matrix at one q-point with its ground state (6 atoms, 9 k-points, 718 empty bands, 150 eV screening cutoff): 21 s on 16 vCPUs (AMD EPYC).", "Our DFT code, DD-RSH-CAM single point (6 atoms, 147 k-points): 75 s on 16 vCPUs (AMD EPYC).", "Our DFT code, DD-RSH-CAM's screened stand-in single point with band energies (6 atoms, 147 k-points, bands at 3 k-points): 96 s on 16 vCPUs (AMD EPYC).", "Our DFT code, r²SCAN single point, 2 runs (6 atoms): 6 s (64 k-points) and 9 s (243 k-points) on 4 vCPUs (AMD EPYC).", "Our DFT code, r²SCAN single point with band energies, 3 runs (6 atoms, 147 k-points): from 7 s (bands at 4 k-points) to 14 s (bands at 92 k-points) on 4 vCPUs (AMD EPYC), summing to 29 s.", "Our DFT code, HSE06 single point with band energies (6 atoms, 147 k-points, bands at 3 k-points): 72 s on 16 vCPUs (AMD EPYC).", "Our DFT code, r²SCAN DFPT Γ-point phonons, permittivity and Born charges with their ground state (6 atoms, 147 k-points, 1,176-point k-mesh for the density and further k-points of its own for the field's response): 53 s on 16 vCPUs (AMD EPYC).", "pydefect, finite-size charge corrections, 14 runs: 2 s each on 4 vCPUs (Intel Xeon), summing to 28 s.", "Its runs, timed or not, include those on the perfect crystal, and the semilocal search for the defect's structures."]}}